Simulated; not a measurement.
{"formula": "Nb2Fe3Pt4", "space_group": "C2/m", "property": "orbital make-up of the electronic states", "method": {"name": "r²SCAN, with Löwdin's projections of the states", "program": "our DFT code", "known_error": "In our tests on 61 crystals, our DFT code and VASP agreed within 0.05 eV on a centre and 1 point on a share nine times in ten, but another choice of orbitals often changes a share by 10 to 60% of itself, and typically moves a centre by 0.1 eV, or by 0.3 for an early metal's d and 0.7 for a metal's p."}, "notes": ["Our DFT code projects the states on free atoms' orbitals, made orthogonal by Löwdin's method, and our own script averages over energy, so counts and shares are approximate.", "A shell's centre is the mean energy of the middle 80% of its filled states, over all its element's atoms, and its marks are the means around their 10% and 90% points. Its count includes its share of the bonds, so a formally empty shell has one too.", "Energies are from the Fermi level, and states are counted down to −12 eV, or −17 for Nb 4d. A shell may have gaps between its marks, so its centre is a mean and needn't be a level. Weight in a distant band can pull a mark far out, and the centre too.", "Densities of states are of both spins, and are converged to about 5%, except beside narrow peaks and in dips. Those at the Fermi level are averaged over about 0.1 eV, so beside a steep edge they take in its tail.", "The rest of the states lies in shells that aren't named, such as most elements' outer s, or in no orbital, as between the atoms. Most metals' empty p shells aren't projected on, so their neighbours' counts and shares take in part of that weight.", "These states are calculated without spin–orbit coupling, which would split Pt 5d.", "The remaining notes are on the crystal's structure and ground state.", "r²SCAN puts the magnetic metals Cr, Fe and Co too low in energy beside many of their compounds, so one that has been made can seem unstable, most of all where that element is among its competing phases.", "r²SCAN can give a metal moments that are too large, or that the real one lacks, and can choose the wrong order."], "values": {"filled_shells": {"Nb 4d": {"electrons_per_atom": 4.3, "centre_eV": -3.06, "lower_mark_eV": -6.1, "upper_mark_eV": -0.5}, "Fe 3d": {"electrons_per_atom": 6.6, "centre_eV": -3.02, "lower_mark_eV": -5.2, "upper_mark_eV": -0.8}, "Pt 5d": {"electrons_per_atom": 8.9, "centre_eV": -4.14, "lower_mark_eV": -6.1, "upper_mark_eV": -1.8}}, "states_at_the_fermi_level_per_eV_per_atom": 0.6, "mean_states_per_eV_per_atom_in_ranges_from_the_fermi_level": {"−1.5 to 0 eV": 0.75, "−0.3 to 0 eV": 0.66, "0 to 0.3 eV": 0.57, "0 to 1.5 eV": 0.79}, "shares_at_the_fermi_level_percent": {"Fe 3d": 39, "Nb 4d": 29, "Pt 5d": 20, "the rest": 12}, "states_at_the_fermi_level_per_eV_per_atom_of_its_element": {"Nb 4d": 0.78, "Fe 3d": 0.7, "Pt 5d": 0.26}}, "structure": {"cell": {"a": 8.82, "b": 3.867, "c": 8.244, "beta": 109.14}, "sites": [["Nb", "4i", 0.3299, 0, 0.7752], ["Fe", "2a", 0, 0, 0], ["Fe", "4i", 0.3383, 0, 0.4466], ["Pt", "4i", 0.0096, 0, 0.3363], ["Pt", "4i", 0.3348, 0, 0.1123]], "relaxed_in": "r²SCAN", "starting_structure": "a calculated one from the Alexandria database"}, "ground_state": {"method": "r²SCAN", "program": "our DFT code", "energy_above_hull_meV_per_atom": 72, "magnetic_order": "ferromagnetic"}, "notes_on_the_results": {"notes": ["Within 1.5 eV of the Fermi level the density of states, per eV and atom and averaged over about 0.1 eV, is highest (1.18) at the upper end of that range. Within 1.5 eV of the Fermi level it is lowest (0.51) at +0.30 eV."]}, "run_times": {"this_property": ["Our DFT code, r²SCAN single point with density of states (9 atoms, 11×11×11 k-mesh, 19×19×19 k-mesh for the density of states, spin-polarised): 2.5 min on 16 vCPUs (AMD EPYC)."]}}